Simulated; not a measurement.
{"formula": "Fr2TiF5", "space_group": "Pmmm", "property": "magnetic ground state among collinear orders", "method": {"name": "r²SCAN+U (U = 1.4 eV on Ti)", "program": "dft", "known_error": "On oxides and halides with a U in our tests, it told rightly whether a magnet has a net moment or is an antiferromagnet in 158 of 184, missed measured ordered moments by 0.3 μB on average, and gave an order to 10 of 11 that really have none."}, "notes": ["The moments are spins alone, and a site's is that within a sphere whose radius is about 0.4 of its atom's shortest bond.", "The values with spin–orbit coupling rest on a further run, with no atom moved and the spins started along c. All the others leave it out.", "Nearly all the compounds of Fr from which the hull is built are copies of like elements' compounds, so a missing competing phase is likelier than usual.", "In our tests on five chlorides and bromides, the gap in r²SCAN with a U was up to 1.5 eV too narrow. We have tested no fluoride, whose gap may be several eV too narrow.", "A U can give moments to a compound with one d electron that really has none, as it does the metal SrVO₃, and VO₂, whose ions really pair.", "With a U, an order of the d orbitals can distort a crystal far more than it really does."], "caution": "Some of these results are doubtful; see the notes after them.", "values": {"magnetic_order": "antiferromagnetic", "kind_of_order_is_decided_in_this_method": true, "net_moment_μB_per_formula_unit": 0.0, "site_moments_μB": {"Ti": [0.71, -0.71]}, "with_spin_orbit": {"sizes_of_spin_moments_μB": {"Ti": 0.71}}, "without_it_on_the_same_k_points": {"sizes_of_spin_moments_μB": {"Ti": 0.71}}, "list_of_orders": [{"order": "the ground state's order (spins opposed in all of the Ti–Ti pairs at 4.13 Å, all at 6.69 Å and all at 6.85 Å)", "energy_meV_per_magnetic_atom": -7.1}, {"order": "spins opposed in all of the Ti–Ti pairs at 4.13 Å, none at 6.69 Å and none at 6.85 Å", "energy_meV_per_magnetic_atom": -7.1}, {"order": "spins opposed in all of the Ti–Ti pairs at 4.13 Å, none at 6.69 Å and all at 6.85 Å", "energy_meV_per_magnetic_atom": -7.0}, {"order": "spins opposed in all of the Ti–Ti pairs at 4.13 Å, all at 6.69 Å and none at 6.85 Å", "energy_meV_per_magnetic_atom": -7.0}, {"order": "parallel spins", "energy_meV_per_magnetic_atom": 0}]}, "structure": {"cell": {"a": 4.125, "b": 6.693, "c": 6.857}, "sites": [["Fr", "1a", 0, 0, 0], ["Fr", "1g", 0, 0.5, 0.5], ["Ti", "1d", 0.5, 0, 0.5], ["F", "1c", 0, 0, 0.5], ["F", "4v", 0.5, 0.2019, 0.294]], "relaxed_in": "r²SCAN+U (U = 1.4 eV on Ti)", "starting_structure": "a guess, made by putting other elements into another crystal's structure, with its cell estimated from like compounds, by learned potentials and a fit to DFT's volumes"}, "ground_state": {"method": "r²SCAN+U", "program": "dft", "energy_above_hull_meV_per_atom": 0}, "notes_on_the_results": {"notes": ["By their coarse meshes of k-points, the list's energies can be several meV off.", "The crystal's relaxation began in space group P4/mmm with 8 atoms in the primitive cell, and didn't keep that symmetry.", "Spins are opposed in all of the Ti–Ti pairs at 4.13 Å. The spins form alternating (111) layers, 3.1 Å apart. The pairs that F bridges at over 140° are Ti–F–Ti at 4.13 Å (180°), all opposed.", "This is the lowest state found from nine collinear starts. The list's distances and energies, per Ti, are from rougher runs with fewer k-points, on the structure relaxed from parallel spins. With the two compared states relaxed and with the full k-points, this state lies 7.1 meV per Ti below parallel spins. The list leaves out further states, from 0.0 up.", "The electrons with a U may settle in several states, and this is the lowest that a search found in this cell. The orbitals with a U have less symmetry than the starting structure, and the atoms were free to follow. A run that starts from free atoms' orbitals, with high parallel spins, ends instead in a metal. That lies 41 meV per atom above the lowest state that a search of the orbitals finds, with both on a starting guess that a learned potential had relaxed and DFT hadn't."]}}